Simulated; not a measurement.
{"formula": "Li2PaSbO6", "space_group": "R-3", "property": "spin–orbit splittings at the band edges", "method": {"name": "r²SCAN with spin–orbit coupling", "program": "dft", "known_error": "In our tests on 11 semiconductors with no atom heavier than tellurium, r²SCAN's split-off energies were typically 5% under the measured ones (in Carrier and Wei, arXiv:cond-mat/0403409), while its gaps are usually too narrow, and its spin splittings have had only one test against measurement (Sakano et al., arXiv:1205.3005)."}, "notes": ["The bands, and so the gap, were made self-consistent with spin–orbit coupling, with no atom moved.", "The crystal has an inversion, which with time reversal keeps every level twofold, so no band's spins are split.", "Coordinates of k are in the reciprocal axes of the conventional cell.", "The remaining notes are on the crystal's structure and ground state.", "Few compounds of Pa have been made, so a missing competing phase is likelier than usual.", "Where empty 5f levels set the gap, that in r²SCAN can be far narrower than a hybrid functional's, and we haven't tested it against measurement.", "With spin–orbit coupling a gap in r²SCAN is usually too narrow, so it needn't be nearer the real one than the gap without."], "structure": {"cell": {"a": 5.217, "c": 15.005}, "sites": [["Li", "6c", 0, 0, 0.2091], ["Pa", "3a", 0, 0, 0], ["Sb", "3b", 0, 0, 0.5], ["O", "18f", 0.0075, 0.3673, 0.2419]], "relaxed_in": "r²SCAN", "starting_structure": "a calculated one from the Alexandria database"}, "values": {"r²SCAN_gap_without_the_coupling_eV": 3.51, "r²SCAN_gap_with_the_coupling_eV": 3.34, "valence_top_at": "zone-boundary point k = (0.5, 0, 0.5)", "conduction_bottom_at": "zone-boundary point k = (0, 0, 1.5)", "valence_spin_splitting_meV": 0, "valence_spin_splitting_coefficient_α_eV_Å": 0, "conduction_spin_splitting_meV": 0, "conduction_spin_splitting_coefficient_α_eV_Å": 0}, "ground_state": {"method": "r²SCAN", "program": "dft", "energy_above_hull_meV_per_atom": 19, "magnetic_order": "none"}, "notes_on_the_results": {"notes": ["Without the coupling, neither edge is a threefold level that lies clear of the other bands, so no split-off energy is given."]}, "run_times": {"this_property": ["r²SCAN+SOC single point with band energies (10 atoms, 98 k-points, with a search for the band edges over many further k-points): 12 s on 16 vCPUs (Intel Xeon)."]}}